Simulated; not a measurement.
{"formula": "Y4Ag3Au", "space_group": "P4/mmm", "property": "Bader charges", "method": {"name": "r²SCAN, with Bader's analysis of the density", "program": "our DFT code", "known_error": "In our tests on over 100 crystals, our DFT code's and VASP's mean charges of an element differed by 0.01 e in the median, and by about 0.3 e at most, in perchlorates, where our DFT code's match a calculation with all the electrons."}, "notes": ["Sites are numbered by element in the order of the structure's list, and are given only where an element's atoms differ by 0.05 e or more.", "A Bader charge is not an oxidation state: in a salt it's usually smaller, and in an alloy it also counts how the atoms share the space.", "Our own script averages the atoms' charges, and gives any maximum of the density on a bond between two like atoms of a non-metal or metalloid to those atoms.", "Electrons between the atoms, as in an electride, count as an atom's unless the density has a maximum there.", "The values leave out spin–orbit coupling."], "structure": {"cell": {"a": 3.614, "c": 14.469}, "sites": [["Y", "2g", 0, 0, 0.126], ["Y", "2g", 0, 0, 0.3786], ["Ag", "1c", 0.5, 0.5, 0], ["Ag", "2h", 0.5, 0.5, 0.2504], ["Au", "1d", 0.5, 0.5, 0.5]], "relaxed_in": "r²SCAN", "starting_structure": "a calculated one from the Alexandria database"}, "values": {"mean_charges_e": {"Y": 1.63, "Ag": -1.56, "Au": -1.85}, "charges_of_unlike_sites_e": {"Y1": 1.6, "Y2": 1.67}, "mean_basin_volumes_Å3": {"Y": 16.8, "Ag": 30.1, "Au": 31.4}}, "ground_state": {"method": "r²SCAN", "program": "our DFT code", "energy_above_hull_meV_per_atom": 6, "magnetic_order": "none"}, "run_times": {"this_property": ["Our DFT code, r²SCAN single point with Bader charges (8 atoms, 484 k-points): 22 s on 4 vCPUs (AMD EPYC)."]}}